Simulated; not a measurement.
{"formula": "Au6Zn2Ge", "space_group": "C2/m", "property": "electric field gradients and quadrupole couplings", "method": {"name": "r²SCAN", "program": "dft", "known_error": "These runs use's own PAW data, which differ from the ground state's."}, "notes": ["The gradients are for atoms at rest. Vzz is the tensor's principal value of largest size. A coupling is the size of eQVzz/h, for the isotope's tabulated quadrupole moment Q (Stone, IAEA, INDC(NDS)-0833, 2021). A site's number counts its element's sites in the structure's order.", "Spin–orbit coupling is left out, which can move the gradients at and beside Au. In our tests it moved some heavy elements' by next to nothing, and Bi's in Bi₂Se₃ by over half."], "caution": "Some of these results are doubtful; see the notes after them.", "structure": {"cell": {"a": 9.499, "b": 4.024, "c": 8.213, "beta": 101.28}, "sites": [["Au", "4i", 0.0304, 0, 0.3225], ["Au", "4i", 0.3435, 0, 0.0884], ["Au", "4i", 0.3432, 0, 0.4369], ["Zn", "4i", 0.2885, 0, 0.7529], ["Ge", "2a", 0, 0, 0]], "relaxed_in": "r²SCAN", "starting_structure": "a calculated one from the Alexandria database"}, "values": {"sites": {"Au1": {"Vzz_1e21_V_per_m2": -3.46, "asymmetry": 0.21, "Vzz_axis": "at 17° to its shortest bond (to Ge)", "isotope": "197Au", "quadrupole_coupling_size_MHz": 45.7, "highest_NQR_line_MHz": 23.0}, "Au2": {"Vzz_1e21_V_per_m2": 9.19, "asymmetry": 0.82, "Vzz_axis": "at 50° to its shortest bond (to Ge)", "isotope": "197Au", "quadrupole_coupling_size_MHz": 122, "highest_NQR_line_MHz": 67.2}, "Au3": {"Vzz_1e21_V_per_m2": 4.01, "asymmetry": 0.79, "Vzz_axis": "along b", "isotope": "197Au", "quadrupole_coupling_size_MHz": 53.1, "highest_NQR_line_MHz": 29.2}, "Zn": {"Vzz_1e21_V_per_m2": 3.73, "asymmetry": 0.33, "isotope": "67Zn", "quadrupole_coupling_size_MHz": 11.0, "highest_NQR_line_MHz": 3.23}, "Ge": {"Vzz_1e21_V_per_m2": 10.4, "asymmetry": 0.57, "isotope": "73Ge", "quadrupole_coupling_size_MHz": 49.2, "highest_NQR_line_MHz": 7.98}}}, "ground_state": {"method": "r²SCAN", "program": "dft", "energy_above_hull_meV_per_atom": 90, "magnetic_order": "none"}, "notes_on_the_results": {"notes": ["At Au3, a coarser mesh of k-points changes the gradient by 6%.", "By Löwdin's projections in the DFT code, Au1's d orbitals hold 9.75 electrons, and dxy + dx²−y² − (dxz + dyz)/2 − dz² is +0.03, with z along the axis of Vzz; Au2's d orbitals hold 9.71 electrons, and dxy + dx²−y² − (dxz + dyz)/2 − dz² is 0.00, with z along the axis of Vzz; Au3's d orbitals hold 9.78 electrons, and dxy + dx²−y² − (dxz + dyz)/2 − dz² is 0.00, with z along the axis of Vzz. These counts move charge from anions to cations, so they compare only between sites with like neighbours, and to about 0.03 electron. A positive imbalance makes Vzz more positive, but uneven p orbitals, which aren't counted, often outweigh it.", "The gradient at Au1, Au2 and Au3 is less sure than the known error says. Those of linear gold(I) were 11 to 38% too small, and those of square-planar gold(III) up to 1.9 mm/s off, most of all where the measured one is near zero.", "At Zn and Ge, a coarser mesh of k-points may change the gradient by up to a quarter, or by 0.04 × 10²¹ V/m² where it is small.", "Where the asymmetry is near 1, Vzz's sign and axis say little."]}, "run_times": {"this_property": ["r²SCAN single point with electric field gradients (9 atoms, 2,700 k-points): 98 s on 16 vCPUs (Intel Xeon).", "r²SCAN single point with electric field gradients on a coarser k-mesh as a check (9 atoms, 1,280 k-points): 3.5 min on 4 vCPUs (Intel Xeon).", "r²SCAN single point (9 atoms, 588 k-points): 20 s on 16 vCPUs (AMD EPYC).", "Together these used 45 vCPU-minutes."]}}